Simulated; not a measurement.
{"formula": "NiInTe2", "space_group": "I-42d", "property": "band gap", "method": {"name": "HSE06, without phonons or spin–orbit coupling", "program": "dft", "known_error": "In our tests on 44 magnetic insulators of 3d metals, HSE06 missed the measured gap, mostly an edge of absorption, by 0.7 eV on average, and was usually too wide."}, "notes": ["Spin–orbit coupling, which is left out, may narrow or close this gap.", "In our tests on 257 tellurides, it took 0.2 eV off the gap in the median, and up to 0.6.", "HSE06 can open a false gap in a magnetic chalcogenide, pnictide or intermetallic compound of V, Cr, Fe, Co or Ni that is really a metal, or make a real gap far too wide: in one of our tests three times the measured one.", "HSE06 with spin–orbit coupling isn't set up here for magnets."], "caution": "Some of these results are doubtful; see the notes after them.", "values": {"band_gap_eV": 0.21, "gap_type": "direct", "valence_top_at": "Γ", "conduction_bottom_at": "Γ", "least_direct_gap_eV": 0.21, "band_gap_with_spin_orbit_eV": null, "sizes_of_the_largest_moments_within_atomic_spheres_μB": {"Ni": 0.93}}, "structure": {"cell": {"a": 6.157, "c": 12.063}, "sites": [["Ni", "4a", 0, 0, 0], ["In", "4b", 0, 0, 0.5], ["Te", "8d", 0.1989, 0.25, 0.125]], "relaxed_in": "r²SCAN+rVV10", "starting_structure": "a calculated one from the Alexandria database"}, "ground_state": {"method": "r²SCAN+rVV10", "program": "dft", "energy_above_hull_meV_per_atom": 98, "band_gap_eV": 0.0, "band_gap_with_spin_orbit_eV": 0.0, "magnetic_order": "ferromagnetic"}, "notes_on_the_results": {"notes": ["Both edges belong to the minority spin.", "HSE06's run for the gap ends with other moments than the ground state's: the net moment per formula unit goes from 0.63 to 1.00 μB.", "The remaining notes are on the crystal's structure and ground state.", "DFT often gives a metal weak moments that the real one lacks, so this one's may not be real."]}, "run_times": {"this_property": ["HSE06 single point with band energies, 4 runs (8 atoms, 75 k-points, spin-polarised): from 88 s (bands at 9 k-points) to 91 s (bands at 3 k-points) on 16 vCPUs (AMD EPYC), summing to 6.0 min.", "PBEsol+U single point, 2 runs (8 atoms, 16 k-points, spin-polarised): 9 s each on 4 vCPUs (AMD EPYC).", "PBEsol+U search for the lowest filling of the orbitals (8 atoms, 16 k-points, spin-polarised, light settings): 15 s on 4 vCPUs (AMD EPYC).", "Together these used 98 vCPU-minutes."]}}